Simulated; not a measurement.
{"formula": "RbPbTiCl6", "space_group": "P1", "property": "refractive index and optical absorption", "method": {"name": "r²SCAN+U+rVV10 by independent particles, moved to HSE06's gap, without excitons, local fields, phonons or spin–orbit coupling", "program": "dft", "known_error": "We have no test on magnets, and in our tests on 54 other crystals with direct gaps over 1.2 eV, it missed the refractive index measured below the gap by 3% on average."}, "notes": ["In a magnet one shift for all transitions is crude, and those within an ion's own shell, which colour many such crystals, are missing. If p, d or f levels of Pb form a band edge, spin–orbit coupling mixes them, which can brighten a weak or forbidden transition, though not one that parity forbids, and can shrink the spread between polarisations.", "The onsets share the error of HSE06's gap. In our tests on 44 magnetic insulators of 3d metals, HSE06 missed the measured gap, mostly an edge of absorption, by 0.7 eV on average, and was usually too wide.", "Coordinates of k are in the reciprocal axes of the conventional cell.", "The remaining notes are on the crystal's structure and ground state.", "In our tests on five chlorides and bromides, the gap in r²SCAN with a U was up to 1.5 eV too narrow.", "r²SCAN+U+rVV10 can choose the wrong magnetic order, or give one to a crystal that really has none.", "A U can give moments to a compound with one d electron that really has none, as it does the metal SrVO₃, and VO₂, whose ions really pair.", "With a U, an order of the d orbitals can distort a crystal far more than it really does."], "caution": "The crystal's structure or ground state is in some doubt; see the notes after the results.", "structure": {"cell": {"a": 5.725, "b": 6.875, "c": 6.901, "alpha": 61.01, "beta": 89.94, "gamma": 89.64}, "sites": [["Rb", "1a", 0, 0, 0], ["Pb", "1a", 0.3948, 0.3238, 0.3323], ["Ti", "1a", 0.2973, 0.6674, 0.6634], ["Cl", "1a", 0.0474, 0.5447, 0.4595], ["Cl", "1a", 0.0496, 0.0054, 0.5366], ["Cl", "1a", 0.0506, 0.4625, 0.9992], ["Cl", "1a", 0.5176, 0.3284, 0.7564], ["Cl", "1a", 0.5203, 0.9004, 0.3305], ["Cl", "1a", 0.5222, 0.7632, 0.8915]], "relaxed_in": "r²SCAN+U+rVV10 (U = 1.4 eV on Ti)", "starting_structure": "a calculated one from the Alexandria database"}, "values": {"refractive_index_at_long_wavelengths": 1.91, "electronic_permittivity": 3.66, "refractive_index_at_589_nm": 1.97, "refractive_index_at_589_nm_by_polarisation": {"at 15° from a": 1.91, "at 51° from b": 1.97, "at 27° from c": 2.01}, "birefringence_at_long_wavelengths": 0.08, "birefringence_at_589_nm": 0.095, "abbe_number": null, "onset_of_direct_absorption_at_1_per_μm_eV": 2.87, "onset_above_band_gap_eV": 0.18, "onset_of_direct_absorption_at_10_per_μm_eV": 4.58, "direct_absorption_at_589_nm_per_μm": 0, "efficiency_of_an_ideal_solar_cell_0.5_μm_thick_by_direct_absorption_percent": 2.7}, "ground_state": {"method": "r²SCAN+U+rVV10", "program": "dft", "energy_above_hull_meV_per_atom": 23, "magnetic_order": "ferromagnetic", "kind_of_order_is_decided_in_this_method": false}, "notes_on_the_results": {"notes": ["Every transition is moved up by 0.96 eV, which makes the least direct gap 2.74 eV, as in HSE06. The band gap in HSE06 is 2.69 eV, and without phonons nothing is absorbed between the two.", "The transition across r²SCAN+U+rVV10's least direct gap, at a point near k = (0.47, −0.28, 0.17), is weak: its Kane energy 2|p|²/m is 0.01 eV, as a mean over polarisations. No transition at that point up to 3.0 eV higher has a mean Kane energy of 1 eV.", "Some polarisation reaches 1 per μm at 2.75 eV, and at 2.89 eV all of them do, a spread of 0.14 eV. The first polarisation lies at 55° from b and the last at 35° from a, 82° apart. In between, the strongest absorption falls back to 1.2 per μm, at 2.82 eV.", "Up to 10 eV, the mean ε₂, smoothed by 0.1 eV, has peaks of 1.9 at 5.1 eV and 6.3 at 6.9 eV.", "The mean index rises by 0.0458 from 656 to 486 nm, for an Abbe number of 21.1, which doesn't count, since the crystal absorbs at or near those wavelengths.", "Sunlight (AM1.5G) offers 4.1 mA/cm² above the band gap of 2.69 eV, of which a film 500 nm thick on a mirror, with no reflection at its front, absorbs 1.2 by direct transitions. With only the radiative loss of a perfect absorber with that gap, a film's efficiency would be 2.7%.", "The remaining notes are on the crystal's structure and ground state.", "The crystal's relaxation moved far from the starting structure.", "The crystal's relaxation began in space group P312 with 9 atoms in the primitive cell, and didn't keep that symmetry.", "The magnetic order is undecided, since the lowest states are too close to rank with confidence.", "The gap depends on the order: in r²SCAN+U+rVV10 and on the same k-points, another state, with opposed spins and no net moment, has a gap that is 0.06 eV wider."]}, "run_times": {"this_property": ["HSE06 single point with band energies (9 atoms, 36 k-points, bands at 9 k-points, spin-polarised): 2.4 min on 16 vCPUs (Intel Xeon).", "r²SCAN+U+rVV10 single point with independent-particle optics (9 atoms, 192 k-points, 88 bands, k·p interpolation between the k-points, spin-polarised): 2.4 min on 16 vCPUs (Intel Xeon).", "r²SCAN+U+rVV10 single point with independent-particle optics (9 atoms, 192 k-points, 1 k-point for the optics, 22 empty bands, spin-polarised): 4.2 min on 16 vCPUs (Intel Xeon).", "Together these used 2.4 vCPU-hours."]}}